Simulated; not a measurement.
{"material": "amorphous Mg₀.₇Al₀.₃O₁.₁₅ on monolayer MoS₂", "family": "amorphous insulators on monolayer channels", "design": {"channel": "MoS2", "host": "Mg", "guest": "Al", "share": 0.3, "nitrogen": 0}, "what": "one periodic stack of amorphous Mg₀.₇Al₀.₃O₁.₁₅ and monolayer MoS₂, with two interfaces", "formula": "Al20Mg46Mo12H8O80S24", "method": "A stack is periodic, with one perfect trigonal prismatic sheet of 12 formula units between the two faces of a film of the insulator. The film was melted and quenched alone by the learned potential PET-MAD, with every mass set to 25 u, and four hydrogens on each face, which extra anions balance (two H₂O in an oxide). Restraints kept it within 21 Å, the anions apart, and each hydrogen on an anion near its face. That potential, with D3's dispersion, laid the sheet on the film and set the stack's height. Then r²SCAN+rVV10 relaxed its atoms for up to about eight steps at Γ, and r²SCAN at one other k-point lined up the sheet and the film's middle by the potentials at their atoms. The insulator's edges are medians over 6 cells of the glass alone, which PET-MAD quenched and r²SCAN relaxed. They are from PBE0 with 1/ε∞ of exact exchange, in one snapshot of PET-MAD's zero-point and 300 K vibrations. The sheet is cut from the 2H crystal, as r²SCAN+rVV10 relaxes that. Its edges are the free sheet's in HSE06, each moved as spin–orbit coupling moves r²SCAN's. The code is our DFT code, but for the crystal, the spin–orbit shifts and the glass's ε∞, which are VASP's.", "check_against_measurements": {"summary": "This method failed its check, against 20 barriers for holes by photoemission on MoS₂ and WS₂ of one or more layers. A change of insulator was 1.31 eV off (root mean square), where 0.5 was allowed and predicting no change gives 1.28. The values were 1.0 eV off, and the worst, one each of TiO₂ and ZnO, 2.5 eV. Three changes of channel on silica were 0.95 eV off, against 0.57. Six conduction edges by internal photoemission were from 0.4 eV too low to 1.4 eV too high. These figures are from before hydrogen was tethered to the anions in the melt. The channel's gap, which the barrier for electrons subtracts, is unchecked, as are the density, the permittivity and the bonds.", "properties": {}}, "caveats": ["The barriers rest on the dipoles of the film's faces, which the potential and the assumed amount of hydrogen set, and the standard errors leave that out. The potential feels no long-range field, and nothing keeps a film unpolarised. So a stack's barriers are for the film's middle, between faces whose own can differ by 2 eV. An insulator that is grown on a sheet may meet it quite differently, and its screening of the sheet's gap isn't included.", "A stack has a gap if r²SCAN gives it over 0.3 eV at its one k-point. The others are averaged in, and the mean is unsound if they are the majority.", "By our own rule, a cell is partly crystallised if its cations' strongest Bragg peak is over half a perfect crystal's. Glassy ones have 0.15 to 0.4 of it, and some lie between.", "The hybrid's gaps of these glasses can miss those of real films by about 2 eV either way. Silica's is 9.9 eV against a measured 8.9 (Afanas'ev and Stesmans, 2000).", "The quick quench leaves defects in some films, such as molecules of water, or silicon with under four anions."], "this_stack": {"electron_barrier_ev": 2.357, "hole_barrier_ev": 1.701, "r2scan_gap_at_one_k_point_ev": 1.487}, "mean_of_all_stacks": {"electron_barrier_ev": 3.014, "hole_barrier_ev": 1.044, "percent_with_a_gap": 100.0}, "partly_crystallised": false, "strongest_bragg_peak_of_the_cations": 0.344, "closest_pair_across_without_hydrogen": {"atoms": "S–O", "angstrom": 3.1}, "hydrogens_on_no_anion": 0, "oxygens_with_two_or_more_hydrogens": 0, "quench_ps": 15.0, "structure_from_learned_potential": {"lattice_angstrom": [[11.0, 0.0, 0.0], [-5.5, 9.526, 0.0], [0.0, 0.0, 26.198]], "sites_fractional": [["Mo", 0.1773, 0.6588, 0.0561], ["S", 0.8428, 0.3256, 0.9977], ["S", 0.8434, 0.324, 0.1164], ["Mo", 0.3465, 0.9918, 0.0544], ["S", 0.0087, 0.657, 0.9977], ["S", 0.0118, 0.661, 0.1159], ["Mo", 0.1763, 0.1602, 0.0552], ["S", 0.8404, 0.8242, 0.9969], ["S", 0.8447, 0.8271, 0.1158], ["Mo", 0.3429, 0.4919, 0.0568], ["S", 0.0083, 0.1592, 0.9965], ["S", 0.0101, 0.1585, 0.1154], ["Mo", 0.5096, 0.8249, 0.0561], ["S", 0.1764, 0.4913, 0.9971], ["S", 0.1762, 0.4926, 0.1157], ["Mo", 0.5085, 0.324, 0.0572], ["S", 0.1764, 0.9919, 0.996], ["S", 0.1786, 0.9909, 0.1112], ["Mo", 0.6758, 0.6594, 0.0574], ["S", 0.3448, 0.3273, 0.9969], ["S", 0.3412, 0.3241, 0.116], ["Mo", 0.8429, 0.9923, 0.0562], ["S", 0.51, 0.6577, 0.9975], ["S", 0.5088, 0.6594, 0.1162], ["Mo", 0.6761, 0.1587, 0.0567], ["S", 0.3441, 0.8234, 0.9957], ["S", 0.3437, 0.8264, 0.1148], ["Mo", 0.8439, 0.4913, 0.0578], ["S", 0.5125, 0.1616, 0.9966], ["S", 0.5081, 0.1568, 0.1156], ["Mo", 0.0076, 0.8236, 0.0553], ["S", 0.677, 0.492, 0.9999], ["S", 0.6756, 0.4919, 0.1167], ["Mo", 0.0095, 0.3251, 0.0565], ["S", 0.6764, 0.9927, 0.9971], ["S", 0.6761, 0.9915, 0.1157], ["Mg", 0.5138, 0.4895, 0.7182], ["O", 0.0429, 0.089, 0.679], ["Al", 0.609, 0.1391, 0.7906], ["O", 0.2135, 0.9579, 0.4744], ["Mg", 0.5207, 0.831, 0.5993], ["Mg", 0.4586, 0.7944, 0.8252], ["O", 0.1178, 0.0882, 0.3145], ["O", 0.6422, 0.4976, 0.8837], ["Mg", 0.1098, 0.9093, 0.36], ["Mg", 0.2628, 0.5232, 0.316], ["O", 0.9731, 0.5197, 0.8857], ["Al", 0.7796, 0.6589, 0.7603], ["Mg", 0.6423, 0.3964, 0.5102], ["Mg", 0.8259, 0.0369, 0.4993], ["Mg", 0.0548, 0.4363, 0.3965], ["O", 0.4011, 0.6271, 0.5597], ["O", 0.8001, 0.8719, 0.2743], ["O", 0.2963, 0.6027, 0.8325], ["O", 0.0027, 0.6362, 0.5195], ["O", 0.3382, 0.9669, 0.3605], ["O", 0.8749, 0.7635, 0.4692], ["O", 0.4051, 0.5188, 0.3645], ["Al", 0.4178, 0.8648, 0.3382], ["O", 0.5167, 0.6275, 0.4641], ["O", 0.3562, 0.5086, 0.7402], ["O", 0.5604, 0.2132, 0.7357], ["Mg", 0.5443, 0.8438, 0.4725], ["O", 0.2912, 0.2909, 0.4741], ["O", 0.1898, 0.2743, 0.5808], ["O", 0.105, 0.3156, 0.7787], ["O", 0.9726, 0.7736, 0.3046], ["Mg", 0.8764, 0.313, 0.2955], ["O", 0.778, 0.1386, 0.7848], ["Mg", 0.0221, 0.6312, 0.7244], ["Mg", 0.9133, 0.6187, 0.4424], ["O", 0.2872, 0.7136, 0.3104], ["O", 0.3334, 0.3471, 0.8315], ["Mg", 0.2074, 0.2984, 0.7062], ["O", 0.4048, 0.3151, 0.6777], ["O", 0.6483, 0.1655, 0.4214], ["O", 0.6081, 0.5299, 0.7829], ["O", 0.5895, 0.9664, 0.3115], ["Mg", 0.8094, 0.4707, 0.8431], ["O", 0.647, 0.025, 0.5142], ["O", 0.6588, 0.5541, 0.2917], ["O", 0.7345, 0.9261, 0.6363], ["Al", 0.0642, 0.9962, 0.7329], ["O", 0.4989, 0.0051, 0.5984], ["Mg", 0.116, 0.595, 0.8331], ["O", 0.6702, 0.7825, 0.5485], ["Al", 0.0212, 0.12, 0.3612], ["O", 0.4682, 0.9623, 0.7936], ["Mg", 0.5528, 0.4092, 0.624], ["Mg", 0.9622, 0.4226, 0.5021], ["Mg", 0.0358, 0.8346, 0.5122], ["Mg", 0.2679, 0.1989, 0.2642], ["Mg", 0.6833, 0.0257, 0.386], ["Al", 0.0768, 0.6452, 0.5815], ["Al", 0.8125, 0.871, 0.5889], ["O", 0.8954, 0.2244, 0.6038], ["O", 0.9323, 0.8153, 0.6052], ["O", 0.5242, 0.4479, 0.5507], ["O", 0.8553, 0.6851, 0.8219], ["Al", 0.6298, 0.1593, 0.4875], ["Mg", 0.0813, 0.6561, 0.322], ["O", 0.6732, 0.4538, 0.4389], ["O", 0.8958, 0.431, 0.4282], ["Mg", 0.6698, 0.6632, 0.8481], ["O", 0.2186, 0.6838, 0.7305], ["Mg", 0.3492, 0.9664, 0.5281], ["O", 0.6395, 0.2787, 0.8313], ["Mg", 0.4632, 0.4367, 0.4262], ["Mg", 0.6905, 0.1924, 0.5904], ["Al", 0.0161, 0.2122, 0.5637], ["O", 0.2795, 0.0708, 0.5862], ["Mg", 0.4683, 0.4225, 0.3187], ["Al", 0.3926, 0.1689, 0.7121], ["O", 0.7434, 0.9316, 0.439], ["Mg", 0.5425, 0.6954, 0.3911], ["O", 0.4864, 0.8394, 0.3971], ["O", 0.1081, 0.5014, 0.5671], ["O", 0.0558, 0.4619, 0.3245], ["O", 0.825, 0.1466, 0.246], ["Mg", 0.5171, 0.3624, 0.8308], ["Al", 0.8392, 0.8482, 0.4215], ["O", 0.162, 0.4834, 0.4615], ["O", 0.1837, 0.4483, 0.6658], ["Al", 0.3024, 0.6069, 0.7003], ["Al", 0.7851, 0.7208, 0.3094], ["Mg", 0.7854, 0.9503, 0.793], ["Al", 0.7229, 0.347, 0.402], ["Mg", 0.87, 0.1114, 0.6672], ["Mg", 0.0956, 0.0305, 0.6131], ["O", 0.3245, 0.9979, 0.6874], ["O", 0.0926, 0.2747, 0.3966], ["O", 0.7549, 0.3071, 0.523], ["O", 0.6385, 0.8162, 0.8375], ["Al", 0.1491, 0.3161, 0.4596], ["Al", 0.2808, 0.4551, 0.8024], ["Mg", 0.2808, 0.876, 0.7532], ["O", 0.8191, 0.5602, 0.7173], ["O", 0.3587, 0.8158, 0.4894], ["O", 0.0033, 0.9814, 0.4003], ["Mg", 0.3336, 0.1454, 0.4428], ["O", 0.0822, 0.7251, 0.394], ["O", 0.1838, 0.8011, 0.8261], ["O", 0.9557, 0.4688, 0.7859], ["Mg", 0.6676, 0.3916, 0.2713], ["O", 0.1493, 0.0546, 0.2175], ["Al", 0.9358, 0.3038, 0.7678], ["Mg", 0.7359, 0.3522, 0.7013], ["O", 0.7345, 0.7428, 0.3712], ["Mg", 0.6393, 0.7644, 0.6815], ["O", 0.4491, 0.7229, 0.6646], ["Mg", 0.0023, 0.9405, 0.2627], ["O", 0.4628, 0.2604, 0.2791], ["O", 0.9892, 0.5867, 0.6404], ["O", 0.635, 0.593, 0.6565], ["O", 0.9454, 0.0259, 0.5575], ["Mg", 0.261, 0.4739, 0.5986], ["Al", 0.3352, 0.9672, 0.6236], ["O", 0.148, 0.0246, 0.8665], ["O", 0.6825, 0.3413, 0.6294], ["O", 0.9905, 0.2363, 0.4989], ["O", 0.7091, 0.3119, 0.3354], ["O", 0.4318, 0.2715, 0.3858], ["O", 0.8576, 0.1037, 0.3407], ["O", 0.0643, 0.8366, 0.7397], ["Mg", 0.1637, 0.1681, 0.8182], ["Al", 0.5373, 0.6129, 0.53], ["O", 0.9862, 0.007, 0.7904], ["Mg", 0.2634, 0.6251, 0.5116], ["O", 0.8862, 0.2895, 0.7012], ["O", 0.3022, 0.3999, 0.2687], ["Mg", 0.2656, 0.8386, 0.4289], ["O", 0.2425, 0.1398, 0.7494], ["O", 0.8418, 0.422, 0.2433], ["Mg", 0.3342, 0.2448, 0.5436], ["Mg", 0.9949, 0.4089, 0.6413], ["O", 0.7622, 0.8026, 0.7383], ["Mg", 0.8368, 0.635, 0.6471], ["Mg", 0.0342, 0.8583, 0.823], ["O", 0.2259, 0.8112, 0.5877], ["Al", 0.7538, 0.9999, 0.2875], ["Mg", 0.4829, 0.1673, 0.3397], ["O", 0.4795, 0.1781, 0.5012], ["H", 0.799, 0.1476, 0.2112], ["H", 0.1723, 0.0336, 0.1846], ["H", 0.875, 0.4394, 0.2088], ["H", 0.332, 0.4405, 0.2352], ["H", 0.6281, 0.4742, 0.9193], ["H", 0.1899, 0.0359, 0.8994], ["H", 0.2455, 0.865, 0.8516], ["H", 0.983, 0.5483, 0.9206]]}, "structure_after_r2scan": {"lattice_angstrom": [[11.0, 0.0, 0.0], [-5.5, 9.526, 0.0], [0.0, 0.0, 26.198]], "sites_fractional": [["Mo", 0.293, 0.6847, 0.0613], ["S", 0.9593, 0.3512, 0.0018], ["S", 0.9597, 0.3511, 0.1213], ["Mo", 0.4602, 0.0177, 0.0609], ["S", 0.1259, 0.6841, 0.0018], ["S", 0.1263, 0.6847, 0.1211], ["Mo", 0.2921, 0.1842, 0.0614], ["S", 0.9586, 0.8507, 0.0017], ["S", 0.9593, 0.851, 0.1212], ["Mo", 0.4594, 0.518, 0.0617], ["S", 0.1256, 0.1845, 0.0017], ["S", 0.126, 0.1848, 0.1211], ["Mo", 0.6262, 0.851, 0.0613], ["S", 0.2929, 0.5177, 0.0018], ["S", 0.2928, 0.5182, 0.1212], ["Mo", 0.6259, 0.3506, 0.062], ["S", 0.2923, 0.0175, 0.0015], ["S", 0.2941, 0.0174, 0.12], ["Mo", 0.7925, 0.6845, 0.0617], ["S", 0.4593, 0.351, 0.0024], ["S", 0.4584, 0.3505, 0.1215], ["Mo", 0.9596, 0.0177, 0.0615], ["S", 0.626, 0.6842, 0.0018], ["S", 0.6259, 0.6848, 0.1213], ["Mo", 0.7931, 0.1845, 0.0616], ["S", 0.4598, 0.8508, 0.0014], ["S", 0.4598, 0.8514, 0.1209], ["Mo", 0.9593, 0.5176, 0.0616], ["S", 0.6272, 0.1854, 0.0018], ["S", 0.6258, 0.1834, 0.1213], ["Mo", 0.1255, 0.8507, 0.0613], ["S", 0.7921, 0.5174, 0.0024], ["S", 0.7927, 0.5179, 0.1214], ["Mo", 0.126, 0.3512, 0.0615], ["S", 0.7932, 0.0181, 0.0018], ["S", 0.7927, 0.017, 0.1211], ["Mg", 0.4812, 0.4854, 0.719], ["O", 0.0132, 0.085, 0.679], ["Al", 0.5731, 0.1277, 0.7905], ["O", 0.1751, 0.9391, 0.4598], ["Mg", 0.4951, 0.8452, 0.5987], ["Mg", 0.4224, 0.7826, 0.8246], ["O", 0.0928, 0.1411, 0.2996], ["O", 0.6093, 0.4868, 0.8856], ["Mg", 0.0461, 0.8511, 0.3881], ["Mg", 0.2334, 0.5138, 0.3077], ["O", 0.9378, 0.5259, 0.8896], ["Al", 0.7499, 0.6539, 0.7604], ["Mg", 0.5992, 0.3691, 0.5074], ["Mg", 0.7941, 0.0161, 0.5012], ["Mg", 0.0472, 0.466, 0.3969], ["O", 0.3932, 0.6373, 0.5575], ["O", 0.7998, 0.8768, 0.2702], ["O", 0.2538, 0.5953, 0.8326], ["O", 0.9647, 0.642, 0.5203], ["O", 0.3304, 0.9618, 0.355], ["O", 0.8802, 0.7668, 0.4424], ["O", 0.3725, 0.5086, 0.3579], ["Al", 0.3995, 0.8574, 0.3299], ["O", 0.4846, 0.6158, 0.4603], ["O", 0.328, 0.512, 0.7413], ["O", 0.5286, 0.2057, 0.7353], ["Mg", 0.5158, 0.8303, 0.469], ["O", 0.253, 0.2729, 0.4714], ["O", 0.1686, 0.2854, 0.579], ["O", 0.0732, 0.3093, 0.7772], ["O", 0.9529, 0.7678, 0.3132], ["Mg", 0.8536, 0.2996, 0.2982], ["O", 0.7396, 0.1238, 0.7839], ["Mg", 0.0054, 0.6618, 0.7106], ["Mg", 0.8732, 0.5866, 0.4442], ["O", 0.267, 0.7083, 0.3016], ["O", 0.3006, 0.3464, 0.8326], ["Mg", 0.1762, 0.296, 0.7045], ["O", 0.3713, 0.3095, 0.6779], ["O", 0.6247, 0.1466, 0.4262], ["O", 0.5798, 0.5162, 0.7825], ["O", 0.5721, 0.9445, 0.3065], ["Mg", 0.77, 0.4508, 0.8453], ["O", 0.6116, 0.9933, 0.5184], ["O", 0.6451, 0.555, 0.2865], ["O", 0.7006, 0.9137, 0.631], ["Al", 0.0362, 0.999, 0.7341], ["O", 0.487, 0.0252, 0.6046], ["Mg", 0.0707, 0.5854, 0.8316], ["O", 0.6794, 0.757, 0.5395], ["Al", 0.0031, 0.1398, 0.3539], ["O", 0.4328, 0.9512, 0.7929], ["Mg", 0.5144, 0.4028, 0.6231], ["Mg", 0.9318, 0.3979, 0.5027], ["Mg", 0.9993, 0.8293, 0.5008], ["Mg", 0.2507, 0.2106, 0.2539], ["Mg", 0.6563, 0.0192, 0.3819], ["Al", 0.052, 0.6494, 0.5791], ["Al", 0.7867, 0.8526, 0.5895], ["O", 0.8735, 0.2213, 0.6037], ["O", 0.8999, 0.8009, 0.6154], ["O", 0.49, 0.4329, 0.5481], ["O", 0.8228, 0.6854, 0.8225], ["Al", 0.5961, 0.1315, 0.4923], ["Mg", 0.0664, 0.6545, 0.3184], ["O", 0.6573, 0.4422, 0.4397], ["O", 0.8699, 0.4083, 0.4302], ["Mg", 0.637, 0.6527, 0.8483], ["O", 0.1836, 0.6811, 0.7296], ["Mg", 0.2991, 0.9497, 0.5211], ["O", 0.5954, 0.2604, 0.8335], ["Mg", 0.4095, 0.4207, 0.4208], ["Mg", 0.6719, 0.2072, 0.5963], ["Al", 0.9918, 0.1998, 0.5647], ["O", 0.243, 0.0614, 0.5812], ["Mg", 0.451, 0.4331, 0.3097], ["Al", 0.3603, 0.1647, 0.7122], ["O", 0.7174, 0.9269, 0.437], ["Mg", 0.5079, 0.6833, 0.3858], ["O", 0.4518, 0.8249, 0.3932], ["O", 0.0864, 0.5088, 0.5652], ["O", 0.0336, 0.4572, 0.3223], ["O", 0.7992, 0.1423, 0.2423], ["Mg", 0.481, 0.3529, 0.8309], ["Al", 0.8114, 0.8558, 0.4091], ["O", 0.1357, 0.4732, 0.4649], ["O", 0.1599, 0.4494, 0.6649], ["Al", 0.2727, 0.6076, 0.7001], ["Al", 0.7678, 0.7215, 0.3054], ["Mg", 0.7476, 0.9378, 0.7932], ["Al", 0.6966, 0.3246, 0.4041], ["Mg", 0.8376, 0.1015, 0.6657], ["Mg", 0.0614, 0.0017, 0.6174], ["O", 0.2856, 0.9967, 0.684], ["O", 0.0671, 0.281, 0.3952], ["O", 0.7185, 0.2873, 0.5256], ["O", 0.6015, 0.804, 0.8392], ["Al", 0.1118, 0.3033, 0.4587], ["Al", 0.2453, 0.4513, 0.8022], ["Mg", 0.2486, 0.8729, 0.7547], ["O", 0.8004, 0.5644, 0.7174], ["O", 0.3335, 0.8117, 0.4868], ["O", 0.9759, 0.9875, 0.3862], ["Mg", 0.3066, 0.1356, 0.4395], ["O", 0.0753, 0.6835, 0.3954], ["O", 0.1477, 0.7951, 0.8271], ["O", 0.9033, 0.438, 0.7933], ["Mg", 0.6496, 0.3858, 0.273], ["O", 0.1544, 0.0226, 0.2222], ["Al", 0.8989, 0.2889, 0.7682], ["Mg", 0.7122, 0.3548, 0.7062], ["O", 0.6975, 0.7482, 0.3622], ["Mg", 0.605, 0.7574, 0.6796], ["O", 0.4164, 0.7246, 0.6632], ["Mg", 0.0071, 0.9487, 0.2733], ["O", 0.4419, 0.2649, 0.2755], ["O", 0.9677, 0.5875, 0.6383], ["O", 0.5965, 0.5836, 0.6564], ["O", 0.9255, 0.0122, 0.5594], ["Mg", 0.242, 0.4845, 0.5975], ["Al", 0.314, 0.9736, 0.6205], ["O", 0.1142, 0.0232, 0.8679], ["O", 0.6694, 0.3664, 0.6321], ["O", 0.9574, 0.2177, 0.4998], ["O", 0.6788, 0.2944, 0.337], ["O", 0.4068, 0.2642, 0.3857], ["O", 0.8312, 0.109, 0.3371], ["O", 0.0412, 0.8433, 0.7407], ["Mg", 0.1303, 0.1669, 0.819], ["Al", 0.518, 0.605, 0.5263], ["O", 0.9525, 0.0045, 0.7907], ["Mg", 0.2427, 0.6225, 0.5108], ["O", 0.8553, 0.2827, 0.7008], ["O", 0.2984, 0.4177, 0.2562], ["Mg", 0.2688, 0.8276, 0.4196], ["O", 0.2138, 0.1391, 0.7508], ["O", 0.818, 0.4088, 0.2444], ["Mg", 0.2968, 0.2405, 0.5421], ["Mg", 0.9722, 0.4079, 0.6414], ["O", 0.7211, 0.7913, 0.7389], ["Mg", 0.789, 0.6003, 0.6432], ["Mg", 0.0026, 0.8567, 0.8232], ["O", 0.2109, 0.8122, 0.5854], ["Al", 0.741, 0.9962, 0.2833], ["Mg", 0.4476, 0.163, 0.3361], ["O", 0.4432, 0.1532, 0.4993], ["H", 0.7505, 0.1488, 0.213], ["H", 0.2018, 0.9802, 0.2059], ["H", 0.8653, 0.4384, 0.2123], ["H", 0.3454, 0.4722, 0.2263], ["H", 0.5846, 0.458, 0.9204], ["H", 0.1759, 0.0363, 0.8958], ["H", 0.2123, 0.8518, 0.8534], ["H", 0.9506, 0.5834, 0.9188]]}, "definitions": "The barrier for holes is the channel's valence edge less the insulator's, and that for electrons is the insulator's conduction edge less the channel's. By our own rule, the glass's valence edge passes over one filled level for every 20 anions, which in oxides usually puts it 0.2 to 0.7 eV under the highest, and with nitrogen can put it further. Its conduction edge passes over up to as many empty levels that are spread over fewer than ten atoms.", "run_times": ["r²SCAN and HSE06 on the channel in our DFT code, 2 runs (3 to 12 atoms): 8 to 30 s each on 16 vCPUs (AMD EPYC, Intel Xeon).", "melt, quench and vibrations of the glass with PET-MAD, 6 runs (129 atoms): 3,215 to 3,412 s each on 4 vCPUs (AMD EPYC).", "r²SCAN relaxation of the glass in our DFT code, 6 runs (129 atoms): 93 to 545 s each on 16 vCPUs (AMD EPYC, Intel Xeon).", "levels of the glass in our DFT code, once with HSE06 and twice with dielectric-dependent PBE0, 6 runs (129 atoms): 276 to 616 s each on 16 vCPUs (AMD EPYC, Intel Xeon).", "melt and quench of the film with PET-MAD, 16 runs (154 atoms): 995 to 3,412 s each on 4 vCPUs (AMD EPYC, Intel Xeon).", "relaxation of the sheet on the film with PET-MAD and D3, 16 runs (190 atoms): 307 to 845 s each on 4 vCPUs (AMD EPYC, Intel Xeon).", "r²SCAN+rVV10 relaxation of the stack in our DFT code, 16 runs (190 atoms): 71 to 178 s each on 16 vCPUs (AMD EPYC, Intel Xeon)."]}